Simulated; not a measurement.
{"formula": "Tl3Ba2NpS6", "space_group": "C2/m", "property": "Bader charges", "method": {"name": "r²SCAN+rVV10, with Bader's analysis of the density", "program": "our DFT code", "known_error": "In our tests on over 100 crystals, our DFT code's and VASP's mean charges of an element differed by 0.01 e in the median, and by about 0.3 e at most, in perchlorates, where our DFT code's match a calculation with all the electrons."}, "notes": ["Sites are numbered by element in the order of the structure's list, and are given only where an element's atoms differ by 0.05 e or more.", "A Bader charge is not an oxidation state: in a salt it's usually smaller, and in an alloy it also counts how the atoms share the space.", "Our own script averages the atoms' charges, and gives any maximum of the density on a bond between two like atoms of a non-metal or metalloid to those atoms.", "The values leave out spin–orbit coupling.", "The remaining notes are on the crystal's structure and ground state.", "A partly filled 5f shell has several states in r²SCAN, and a calculation can end in one that is up to 0.1 eV per atom above the lowest, with another gap and another ranking of the magnetic orders.", "The ground state's moments on neptunium are the spins alone, without the orbital moments that spin–orbit coupling brings. The real moments on neptunium, and their order, may be quite different, or they may vanish.", "r²SCAN puts the filled 5f levels of neptunium too high and the empty ones too low, so the real gap may be much wider than r²SCAN's.", "r²SCAN+rVV10 can choose the wrong magnetic order, or give one to a crystal that really has none."], "structure": {"cell": {"a": 7.666, "b": 13.083, "c": 7.503, "beta": 109.15}, "sites": [["Tl", "2a", 0, 0, 0], ["Tl", "4g", 0, 0.3376, 0], ["Ba", "4h", 0, 0.1654, 0.5], ["Np", "2d", 0, 0.5, 0.5], ["S", "4i", 0.2858, 0, 0.7272], ["S", "8j", 0.2117, 0.3602, 0.7073]], "relaxed_in": "r²SCAN+rVV10", "starting_structure": "a calculated one from the Alexandria database"}, "values": {"mean_charges_e": {"Tl": 0.57, "Ba": 1.48, "Np": 2.03, "S": -1.12}, "charges_of_unlike_sites_e": {"S1": -1.15, "S2": -1.1}, "mean_basin_volumes_Å3": {"Tl": 32.5, "Ba": 27.3, "Np": 18.4, "S": 30.9}}, "ground_state": {"method": "r²SCAN+rVV10", "program": "our DFT code", "energy_above_hull_meV_per_atom": 54, "magnetic_order": "antiferromagnetic"}, "run_times": {"this_property": ["Our DFT code, r²SCAN+rVV10 single point with Bader charges (24 atoms, 90 k-points, spin-polarised): 5.7 min on 16 vCPUs (AMD EPYC)."]}}